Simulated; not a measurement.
{"formula": "Mg3Rh4Sn", "space_group": "P4/mmm", "property": "electric field gradients and quadrupole couplings", "method": {"name": "r²SCAN", "program": "dft", "known_error": "In our tests on 74 crystals, 83 quadrupole couplings of various elements lay typically 10% from the measured ones, and within 25% four times in five, though small ones can be far off."}, "notes": ["The gradients are for atoms at rest. Vzz is the tensor's principal value of largest size. A coupling is the size of eQVzz/h, for the isotope's tabulated quadrupole moment Q (Stone, IAEA, INDC(NDS)-0833, 2021). A site's number counts its element's sites in the structure's order.", "Spin–orbit coupling is left out, which can move the gradients at and beside Sn. In our tests it moved some heavy elements' by next to nothing, and Bi's in Bi₂Se₃ by over half."], "caution": "Some of these results are doubtful; see the notes after them.", "structure": {"cell": {"a": 4.405, "c": 6.226}, "sites": [["Mg", "1a", 0, 0, 0], ["Mg", "1b", 0, 0, 0.5], ["Mg", "1c", 0.5, 0.5, 0], ["Rh", "4i", 0, 0.5, 0.2503], ["Sn", "1d", 0.5, 0.5, 0.5]], "relaxed_in": "r²SCAN", "starting_structure": "a calculated one from the Open Quantum Materials Database"}, "values": {"sites": {"Mg1": {"Vzz_1e21_V_per_m2": 0.07, "asymmetry": 0.0, "Vzz_axis": "along c", "isotope": "25Mg", "quadrupole_coupling_size_MHz": 0.336, "highest_NQR_line_MHz": 0.101}, "Mg2": {"Vzz_1e21_V_per_m2": -0.44, "asymmetry": 0.0, "Vzz_axis": "along c", "isotope": "25Mg", "quadrupole_coupling_size_MHz": 2.13, "highest_NQR_line_MHz": 0.639}, "Mg3": {"Vzz_1e21_V_per_m2": 0.57, "asymmetry": 0.0, "Vzz_axis": "along c", "isotope": "25Mg", "quadrupole_coupling_size_MHz": 2.73, "highest_NQR_line_MHz": 0.818}, "Rh": {"Vzz_1e21_V_per_m2": 1.35, "asymmetry": 0.52}, "Sn": {"Vzz_1e21_V_per_m2": 1.34, "asymmetry": 0.0}}}, "ground_state": {"method": "r²SCAN", "program": "dft", "energy_above_hull_meV_per_atom": 0, "magnetic_order": "none"}, "notes_on_the_results": {"notes": ["At Rh and Sn, a coarser mesh of k-points may change the gradient by up to a quarter, or by 0.04 × 10²¹ V/m² where it is small."]}, "run_times": {"this_property": ["r²SCAN single point with electric field gradients (8 atoms, 3,042 k-points): 10 s on 16 vCPUs (AMD EPYC).", "r²SCAN single point with electric field gradients (8 atoms, 1,536 k-points): 22 s on 4 vCPUs (AMD EPYC).", "Together these used 4.1 vCPU-minutes."]}}